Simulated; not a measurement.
{"material": "Zr₂Pd on Ge(001)", "family": "metallic compounds on silicon and germanium", "design": {"semiconductor": "Ge", "face": "(001)", "contact": "Zr2Pd"}, "name": "Zr₂Pd on Ge(001)", "semiconductor": "Ge", "semiconductor_face": "(001)", "contact": "Zr2Pd", "contact_structure": "relaxed from COD 1522408", "contact_space_group": "I4/mmm", "spin": "none, so any magnetic order is left out", "terminating_element": null, "segregated_element": null, "method": "Periodic cells of alternating semiconductor and contact, each with two interfaces and its own orientation of the contact, which takes the strain. The learned potential PET-MAD chose each cell's endings and arrangement. Our DFT code then relaxed all but the semiconductor's middle in r²SCAN (PAW, 480 eV). A barrier joins r²SCAN's Fermi level to the bulk's HSE06 band edges through the electrostatic potential in that middle, with spin–orbit coupling in the valence edge. It and the interface energy are means of the cell's two interfaces. The interface energy is against the bulk semiconductor and the strained contact, whose strain energy is the learned potential's, at the chemical potentials given, which are in the middle of any range that is left free, and against the pure element for any added atoms. That with no reservoir has each cell at the potentials that favour it least, of those that the two crystals allow. A relaxation has settled once its forces are under 0.12 eV/Å and the next step promises under 0.03 eV, or once they are under 0.35 eV/Å and two steps have gained under 0.03 eV.", "check_against_measurements": {"summary": "This method failed its comparison with measurements on such contacts. Against published barriers of 12 compound contacts on Si and Ge, half of them sputtered nitrides and most with one reading, it was 0.30 eV off (root mean square). The difference between two contacts was 0.36 eV off, which is worse than the 0.26 eV of predicting none, and had the right sign in only 7 of 18 pairs that differ by 0.2 eV or more. Three of the nitrides, including the worst miss, had an amorphous layer at the interface, which the calculation lacks, but it fails without them too. SiGe and interface energies are unchecked. So these values are this method's, and aren't known to be a real contact's.", "properties": {}}, "known_limit": "In the comparison with measurements, six of the seven contacts on Ge whose electron barriers were calculated under 0.35 eV measure 0.49 to 0.60 eV. So a low calculated electron barrier on Ge, or a high one for holes, is probably not a real contact's.", "notes": ["every interface is clean and at 0 K; the search lets the outer 3 to 4 Å of each crystal mix, which for a reactive metal can take up most or all of the contact, as that may be only 11 Å thick", "the search is short and can miss the lowest arrangement, and the barriers have no image lowering or band bending", "the k-mesh is shifted to leave out the zone's centre, so states at a band's very edge aren't sampled; a negative barrier means that the Fermi level lies in the band, and its size is rough", "VASP supplied the band edges' small steps from the k-mesh to the true extrema, and the spin–orbit shift"], "caution": "Some of these results are doubtful; see the notes after them.", "electron_barrier_eV": 0.41, "hole_barrier_eV": 0.24, "hse06_band_gap_eV": 0.65, "interface_energy_J_per_m2": -0.94, "interface_energy_with_no_reservoir_J_per_m2": -0.69, "values_are": "means over the cells", "cells_without_a_result": 0, "barrier_standard_error_eV": 0.14, "barrier_standard_error_is": "from the 0.14 eV by which such a contact's cells usually scatter", "chemical_potentials_against_the_elements_eV": {"Ge": 0.0, "Zr": -0.38, "Pd": -0.75}, "cells": [{"contact_face": "(101)", "contact_strains_percent": [6.5, -3.7], "area_angstrom2": 96.6, "formula": "Ge105Pd21Zr50", "electron_barrier_eV": 0.41, "hole_barrier_eV": 0.24, "interface_energy_J_per_m2": -0.94, "depth_of_the_deepest_atom_whose_bonding_differs_from_the_bulks_angstrom": 4.1, "k_mesh": [4, 2, 1], "largest_force_eV_per_angstrom": 0.097, "relaxation_settled": true, "thickest_mixed_layer_angstrom": 5.2, "contact_atoms": 71, "contact_atoms_over_3.6_angstrom_from_the_semiconductors": 19, "structure_from_the_learned_potential": {"lattice_angstrom": [[-8.027, 0.0, 0.0], [-4.013, -12.04, 0.0], [1.195, -0.851, 38.726]], "species": ["Zr", "Zr", "Zr", "Zr", "Zr", "Ge", "Pd", "Pd", "Pd", "Pd", "Ge", "Zr", "Ge", "Ge", "Zr", "Zr", "Zr", "Ge", "Pd", "Zr", "Ge", "Ge", "Zr", "Ge", "Zr", "Ge", "Zr", "Zr", "Zr", "Ge", "Zr", "Ge", "Ge", "Ge", "Ge", "Ge", "Ge", "Ge", "Ge", "Ge", "Ge", "Ge", "Ge", "Ge", "Ge", "Ge", "Ge", "Ge", "Ge", "Ge", "Ge", "Ge", "Ge", "Ge", "Ge", "Ge", "Ge", "Ge", "Ge", "Ge", "Ge", "Ge", "Ge", "Ge", "Ge", "Ge", "Ge", "Ge", "Ge", "Ge", "Ge", "Ge", "Ge", "Ge", "Ge", "Ge", "Ge", "Ge", "Ge", "Ge", "Ge", "Ge", "Ge", "Ge", "Ge", "Ge", "Ge", "Ge", "Ge", "Ge", "Ge", "Ge", "Ge", "Ge", "Ge", "Ge", "Ge", "Ge", "Ge", "Ge", "Ge", "Ge", "Ge", "Ge", "Ge", "Ge", "Ge", "Ge", "Ge", "Ge", "Ge", "Ge", "Ge", "Ge", "Ge", "Ge", "Zr", "Zr", "Zr", "Ge", "Pd", "Ge", "Ge", "Zr", "Zr", "Ge", "Ge", "Zr", "Ge", "Pd", "Ge", "Zr", "Zr", "Zr", "Pd", "Pd", "Pd", "Ge", "Ge", "Pd", "Ge", "Zr", "Zr", "Zr", "Zr", "Zr", "Zr", "Zr", "Zr", "Zr", "Zr", "Pd", "Pd", "Pd", "Pd", "Pd", "Zr", "Zr", "Zr", "Zr", "Zr", "Zr", "Zr", "Zr", "Zr", "Zr", "Pd", "Pd", "Pd", "Pd", "Pd", "Zr", "Zr", "Zr", "Zr", "Zr"], "cartesian_positions_angstrom": [[-5.037, -10.818, -16.523], [-5.12, -3.387, -15.722], [-2.529, -5.259, -15.672], [-8.512, -7.621, -15.258], [-7.232, -0.876, -15.328], [-5.956, -8.455, -15.198], [-10.35, -10.099, -14.823], [-7.516, -5.193, -14.407], [-4.347, -1.174, -14.373], [-1.26, -2.817, -14.156], [-1.848, -0.294, -14.131], [-4.909, -6.075, -13.87], [-10.83, -7.743, -13.61], [-3.624, -3.64, -13.388], [-9.106, -9.567, -12.412], [-6.584, -2.968, -12.87], [-4.649, -9.972, -13.367], [-6.185, 0.013, -12.901], [-6.836, -7.949, -12.756], [-9.489, -5.599, -12.49], [-6.578, -5.629, -11.759], [-1.726, -2.818, -11.662], [-3.638, -0.733, -11.794], [-6.553, -10.098, -11.352], [-8.543, -0.417, -11.354], [-10.379, -9.813, -10.077], [-4.257, -7.694, -10.961], [-4.185, -4.205, -10.725], [-7.923, -7.694, -10.076], [-5.952, -1.845, -10.318], [-8.009, -4.092, -10.003], [-2.172, -6.013, -9.827], [-5.88, -6.051, -9.286], [-10.1, -11.928, -8.703], [-5.927, -11.754, -8.799], [-10.229, -8.054, -8.37], [-2.219, -3.79, -8.498], [-5.85, -9.198, -8.846], [-5.875, -3.704, -8.358], [-8.057, -0.027, -7.176], [-7.977, -11.984, -7.322], [-7.907, -8.114, -7.239], [-4.263, -8.102, -7.08], [-8.081, -4.019, -7.063], [-3.984, -3.953, -6.852], [-8.001, -6.102, -5.73], [-8.035, -1.986, -5.69], [-4.042, -6.088, -5.651], [-4.002, -1.842, -5.669], [-8.03, -10.065, -5.734], [-4.005, -10.095, -5.664], [-6.02, -10.033, -4.257], [-6.02, -6.02, -4.257], [-10.033, -10.033, -4.257], [-2.007, -6.02, -4.257], [-2.007, -2.007, -4.257], [-6.02, -2.007, -4.257], [-6.02, -8.027, -2.838], [-6.02, -4.013, -2.838], [-10.033, -8.027, -2.838], [-2.007, -4.013, -2.838], [-2.007, 0.0, -2.838], [-6.02, 0.0, -2.838], [-4.013, -12.04, -1.419], [-4.013, -8.027, -1.419], [-8.027, -12.04, -1.419], [-8.027, -8.027, -1.419], [-8.027, -4.013, -1.419], [-4.013, -4.013, -1.419], [-4.013, -10.033, 0.0], [-4.013, -6.02, 0.0], [-8.027, -10.033, 0.0], [-8.027, -6.02, 0.0], [-8.027, -2.007, 0.0], [-4.013, -2.007, 0.0], [-6.02, -2.007, 1.419], [-10.033, -10.033, 1.419], [-2.007, -2.007, 1.419], [-6.02, -10.033, 1.419], [-6.02, -6.02, 1.419], [-2.007, -6.02, 1.419], [-6.02, 0.0, 2.838], [-10.033, -8.027, 2.838], [-2.007, 0.0, 2.838], [-6.02, -8.027, 2.838], [-6.02, -4.013, 2.838], [-2.007, -4.013, 2.838], [-4.013, -4.013, 4.257], [-8.027, -12.04, 4.257], [-8.027, -4.013, 4.257], [-4.013, -12.04, 4.257], [-4.013, -8.027, 4.257], [-8.027, -8.027, 4.257], [-3.987, -2.027, 5.712], [-7.997, -10.02, 5.712], [-8.027, -1.996, 5.692], [-4.026, -10.031, 5.697], [-4.04, -6.009, 5.659], [-8.039, -6.041, 5.64], [-2.02, -6.002, 7.023], [-10.033, -9.954, 7.099], [-6.056, -6.098, 7.066], [-6.022, -2.115, 7.109], [-1.979, -2.034, 7.165], [-5.997, -10.018, 7.209], [-5.929, 0.007, 8.412], [-6.444, -4.194, 8.519], [-1.814, -4.1, 8.534], [-10.069, -7.916, 8.559], [-1.922, -0.003, 8.624], [-5.976, -7.987, 8.67], [-4.152, -4.225, 9.5], [-8.015, -11.696, 10.022], [-11.883, -11.898, 9.968], [-8.083, -7.782, 9.978], [-3.966, -7.656, 10.176], [-5.912, -2.117, 10.296], [-2.646, -2.244, 10.514], [-8.228, -4.692, 10.766], [-10.787, -9.747, 10.809], [-3.453, -5.598, 11.475], [-8.187, -1.972, 11.776], [-5.775, -4.592, 11.921], [-6.366, -7.294, 12.0], [-8.365, -9.838, 12.199], [-9.195, -6.914, 12.261], [-4.635, -0.677, 12.248], [-11.192, -11.659, 12.66], [-1.768, -3.675, 12.816], [-4.147, -2.994, 12.941], [-5.604, -9.961, 13.021], [-3.45, -8.304, 13.123], [-2.155, -0.698, 13.501], [-7.752, -5.005, 14.101], [-4.876, -5.853, 14.064], [-8.645, -7.871, 14.579], [-7.941, -1.865, 14.488], [-9.864, -10.068, 14.565], [-2.451, -6.084, 14.59], [-7.228, -10.52, 14.943], [-5.661, -3.397, 14.9], [-5.171, -0.742, 15.192], [-2.63, -3.454, 15.476], [-6.132, -8.119, 15.51], [-4.217, -10.793, 15.54], [-8.805, -5.844, 16.77], [-2.404, -0.609, 16.724], [-8.852, -10.121, 17.101], [-5.63, -5.468, 16.793], [-7.561, -2.912, 16.939], [-3.21, -8.005, 16.555], [-7.654, -7.824, 18.066], [-3.117, -5.342, 17.955], [-7.714, -0.344, 17.813], [-5.767, -10.057, 17.788], [-4.616, -2.937, 17.298], [-11.145, -10.194, 19.235], [-5.204, -7.579, 18.979], [-2.032, -2.853, 18.791], [-4.777, -0.684, 18.704], [-7.694, -5.024, 19.331], [-5.805, -12.198, 19.918], [-7.989, -9.828, 20.124], [-4.794, -4.392, 19.825], [-7.028, -2.053, 20.147], [-10.086, -7.294, 19.662], [-7.411, -7.296, 21.02], [-2.25, -4.758, 20.808], [-9.323, -11.815, 21.264], [-5.404, -9.563, 21.086], [-3.867, -2.081, 21.226], [-10.264, -9.05, 22.296], [-4.482, -6.9, 21.85], [-1.194, -2.453, 22.127], [-6.796, -11.717, 22.973], [-6.769, -4.52, 22.207]]}, "structure_relaxed_in_r2scan": {"lattice_angstrom": [[-8.027, 0.0, 0.0], [-4.013, -12.04, 0.0], [1.195, -0.931, 38.717]], "species": ["Zr", "Zr", "Zr", "Zr", "Zr", "Ge", "Pd", "Pd", "Pd", "Pd", "Ge", "Zr", "Ge", "Ge", "Zr", "Zr", "Zr", "Ge", "Pd", "Zr", "Ge", "Ge", "Zr", "Ge", "Zr", "Ge", "Zr", "Zr", "Zr", "Ge", "Zr", "Ge", "Ge", "Ge", "Ge", "Ge", "Ge", "Ge", "Ge", "Ge", "Ge", "Ge", "Ge", "Ge", "Ge", "Ge", "Ge", "Ge", "Ge", "Ge", "Ge", "Ge", "Ge", "Ge", "Ge", "Ge", "Ge", "Ge", "Ge", "Ge", "Ge", "Ge", "Ge", "Ge", "Ge", "Ge", "Ge", "Ge", "Ge", "Ge", "Ge", "Ge", "Ge", "Ge", "Ge", "Ge", "Ge", "Ge", "Ge", "Ge", "Ge", "Ge", "Ge", "Ge", "Ge", "Ge", "Ge", "Ge", "Ge", "Ge", "Ge", "Ge", "Ge", "Ge", "Ge", "Ge", "Ge", "Ge", "Ge", "Ge", "Ge", "Ge", "Ge", "Ge", "Ge", "Ge", "Ge", "Ge", "Ge", "Ge", "Ge", "Ge", "Ge", "Ge", "Ge", "Ge", "Zr", "Zr", "Zr", "Ge", "Pd", "Ge", "Ge", "Zr", "Zr", "Ge", "Ge", "Zr", "Ge", "Pd", "Ge", "Zr", "Zr", "Zr", "Pd", "Pd", "Pd", "Ge", "Ge", "Pd", "Ge", "Zr", "Zr", "Zr", "Zr", "Zr", "Zr", "Zr", "Zr", "Zr", "Zr", "Pd", "Pd", "Pd", "Pd", "Pd", "Zr", "Zr", "Zr", "Zr", "Zr", "Zr", "Zr", "Zr", "Zr", "Zr", "Pd", "Pd", "Pd", "Pd", "Pd", "Zr", "Zr", "Zr", "Zr", "Zr"], "cartesian_positions_angstrom": [[-4.983, -10.786, -16.568], [-5.131, -3.321, -15.706], [-2.556, -5.299, -15.73], [-8.475, -7.549, -15.196], [-7.244, -0.845, -15.302], [-5.931, -8.444, -15.234], [-10.373, -10.06, -14.817], [-7.535, -5.105, -14.435], [-4.392, -1.082, -14.431], [-1.31, -2.763, -14.136], [-1.86, -0.231, -14.163], [-4.949, -6.078, -13.865], [-10.822, -7.68, -13.622], [-3.668, -3.672, -13.36], [-9.153, -9.566, -12.417], [-6.527, -2.95, -12.884], [-4.662, -9.935, -13.35], [-6.275, 0.015, -12.815], [-6.853, -8.015, -12.78], [-9.518, -5.564, -12.484], [-6.657, -5.646, -11.811], [-1.854, -2.819, -11.599], [-3.73, -0.796, -11.829], [-6.596, -10.143, -11.364], [-8.691, -0.41, -11.447], [-10.407, -9.8, -10.048], [-4.321, -7.682, -10.9], [-4.235, -4.238, -10.68], [-7.943, -7.719, -10.117], [-6.034, -1.857, -10.311], [-8.033, -4.072, -10.045], [-2.171, -6.012, -9.838], [-5.986, -6.018, -9.354], [-10.084, -11.918, -8.696], [-5.902, -11.76, -8.753], [-10.126, -8.047, -8.343], [-2.171, -3.787, -8.461], [-5.828, -9.185, -8.798], [-5.94, -3.657, -8.313], [-8.034, -0.026, -7.155], [-7.964, -12.003, -7.311], [-7.811, -8.121, -7.21], [-4.181, -8.125, -7.084], [-8.105, -4.025, -7.026], [-3.99, -3.981, -6.878], [-7.992, -6.111, -5.718], [-8.033, -1.981, -5.675], [-4.05, -6.101, -5.657], [-4.005, -1.868, -5.676], [-8.028, -10.084, -5.73], [-3.997, -10.108, -5.651], [-6.02, -10.033, -4.257], [-6.02, -6.02, -4.257], [-10.033, -10.033, -4.257], [-2.007, -6.02, -4.257], [-2.007, -2.007, -4.257], [-6.02, -2.007, -4.257], [-6.02, -8.027, -2.838], [-6.02, -4.013, -2.838], [-10.033, -8.027, -2.838], [-2.007, -4.013, -2.838], [-2.007, 0.0, -2.838], [-6.02, 0.0, -2.838], [-4.013, -12.04, -1.419], [-4.013, -8.027, -1.419], [-8.027, -12.04, -1.419], [-8.027, -8.027, -1.419], [-8.027, -4.013, -1.419], [-4.013, -4.013, -1.419], [-4.013, -10.033, 0.0], [-4.013, -6.02, 0.0], [-8.027, -10.033, 0.0], [-8.027, -6.02, 0.0], [-8.027, -2.007, 0.0], [-4.013, -2.007, 0.0], [-6.02, -2.007, 1.419], [-10.033, -10.033, 1.419], [-2.007, -2.007, 1.419], [-6.02, -10.033, 1.419], [-6.02, -6.02, 1.419], [-2.007, -6.02, 1.419], [-6.02, 0.0, 2.838], [-10.033, -8.027, 2.838], [-2.007, 0.0, 2.838], [-6.02, -8.027, 2.838], [-6.02, -4.013, 2.838], [-2.007, -4.013, 2.838], [-4.013, -4.013, 4.257], [-8.027, -12.04, 4.257], [-8.027, -4.013, 4.257], [-4.013, -12.04, 4.257], [-4.013, -8.027, 4.257], [-8.027, -8.027, 4.257], [-3.991, -2.025, 5.711], [-7.997, -10.016, 5.703], [-8.02, -1.998, 5.676], [-4.03, -10.031, 5.694], [-4.042, -6.011, 5.658], [-8.033, -6.037, 5.64], [-2.02, -6.008, 7.025], [-10.031, -9.953, 7.082], [-6.053, -6.11, 7.078], [-6.028, -2.133, 7.105], [-1.969, -2.04, 7.144], [-6.006, -10.019, 7.202], [-5.944, 0.003, 8.383], [-6.484, -4.193, 8.515], [-1.831, -4.093, 8.536], [-10.071, -7.924, 8.551], [-1.936, -0.012, 8.625], [-5.978, -8.002, 8.684], [-4.187, -4.218, 9.457], [-8.068, -11.672, 9.981], [-11.872, -11.888, 9.952], [-8.093, -7.783, 9.977], [-3.946, -7.632, 10.188], [-5.967, -2.146, 10.358], [-2.67, -2.286, 10.522], [-8.215, -4.656, 10.782], [-10.823, -9.778, 10.867], [-3.424, -5.55, 11.475], [-8.24, -1.967, 11.835], [-5.77, -4.631, 11.931], [-6.356, -7.313, 11.979], [-8.329, -9.894, 12.174], [-9.198, -6.872, 12.226], [-4.618, -0.66, 12.22], [-11.204, -11.683, 12.712], [-1.837, -3.755, 12.82], [-4.168, -2.954, 12.972], [-5.555, -9.987, 13.009], [-3.447, -8.285, 13.137], [-2.168, -0.696, 13.56], [-7.766, -4.962, 14.107], [-4.884, -5.919, 14.06], [-8.678, -7.84, 14.516], [-7.966, -1.796, 14.626], [-9.86, -10.065, 14.57], [-2.478, -6.032, 14.689], [-7.236, -10.49, 14.911], [-5.68, -3.382, 14.901], [-5.154, -0.76, 15.231], [-2.58, -3.397, 15.517], [-6.139, -8.115, 15.486], [-4.206, -10.769, 15.561], [-8.717, -5.865, 16.78], [-2.402, -0.572, 16.794], [-8.782, -10.162, 17.109], [-5.581, -5.476, 16.78], [-7.514, -2.91, 16.988], [-3.168, -8.029, 16.615], [-7.624, -7.852, 18.072], [-3.092, -5.337, 17.888], [-7.796, -0.342, 17.882], [-5.726, -10.034, 17.844], [-4.572, -2.926, 17.286], [-11.134, -10.169, 19.246], [-5.178, -7.569, 19.0], [-2.01, -2.871, 18.8], [-4.801, -0.711, 18.758], [-7.708, -4.993, 19.344], [-5.816, -12.209, 19.949], [-8.004, -9.807, 20.097], [-4.812, -4.383, 19.801], [-7.034, -2.08, 20.141], [-10.054, -7.268, 19.657], [-7.344, -7.328, 21.033], [-2.311, -4.75, 20.814], [-9.21, -11.838, 21.286], [-5.392, -9.593, 21.036], [-3.887, -2.143, 21.235], [-10.251, -9.094, 22.24], [-4.457, -6.92, 21.861], [-1.199, -2.474, 22.093], [-6.788, -11.703, 22.998], [-6.843, -4.571, 22.206]]}}], "notes_on_the_results": {"notes": ["in its cell the two crystals have mixed, so the interface isn't abrupt: the barrier there is that of the mixed layer found, and not of the contact's own crystal and face, and the interface energy includes the heat of that reaction, as far as this thin cell and short search let it go", "the search could add or remove atoms at the chemical potentials given, as if from a reservoir, and the interface energy includes what that gained; had the two crystals been their only source, with pure elements left over, the same cells would give −0.69 J/m², or less if those elements reacted in turn"]}, "run_times": ["structure search with the learned potential PET-MAD, 2 runs (158 to 176 atoms): 670 to 731 s each on 16 vCPUs (AMD EPYC).", "r²SCAN relaxation in our DFT code (176 atoms): 573 s on 60 vCPUs (Intel Xeon).", "r²SCAN single point in our DFT code (176 atoms): 776 s on 60 vCPUs (Intel Xeon)."]}